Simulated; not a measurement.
{"formula": "La6Ge2PTe3", "space_group": "C2/m", "property": "optical response and colour of a metal", "method": {"name": "r²SCAN+rVV10", "program": "dft", "known_error": "In our tests on 21 metals, its reflectance near 633 nm missed the measured one by 4 percentage points in the median, but by 19 to 28 in copper, TiN and AuAl₂, and in an earlier test by 38 in VN."}, "notes": ["The spectrum is that of independent particles, without local fields or spin–orbit coupling. The free electrons' damping isn't calculated, but taken as 0.1 eV. The transitions between bands are smeared by 0.1 eV, and their lifetimes, which would smooth peaks and dips, are left out.", "A reflectance is a flat surface's at normal incidence, and the colour is that of its mirror reflection in daylight. They and ε are means over polarisations. The film is free-standing and has that mean ε, and the sunlight is AM1.5G. The sphere is far smaller than the wavelength, and a value for a range is a mean over photon energy. The dip is the lowest clear local minimum from 390 to 750 nm, and its place is only rough.", "r²SCAN+rVV10 misplaces the f levels of La, so the transitions from or to them are unreliable.", "The lowest plasmon is taken as the first energy at which ε₁ rises through zero with an ε₂ under 2, or under 5 if that zero is sharp. The strongest peak of energy loss can lie far higher. Over 8 eV ε₁ often grazes zero, so the plasmon can be many eV wide, and another zero could have counted. Its energy hasn't been tested against measurement."], "values": {"unscreened_plasma_energy_of_free_electrons_eV": 2.62, "least_unscreened_plasma_energy_over_polarisations_eV": 2.43, "polarisation_of_plasmon_and_onset": "in the direction in which the crystal conducts best", "lowest_plasmon_eV": 10.87, "interband_onset_eV": 0.59, "reflectance_percent": {"450 nm": 34, "550 nm": 31, "633 nm": 28, "650 nm": 28}, "permittivity_at_633_nm": {"ε1": 6.6, "ε2": 5.9}, "dip_in_reflectance": {"wavelength_nm": 630, "reflectance_percent": 28}, "interband_ε2": {"0.5 eV": 0.79, "0.75 eV": 1.4, "1 eV": 6.3, "1.25 eV": 9.1, "1.5 eV": 9.0, "2 eV": 5.8, "3 eV": 9.0, "5 eV": 8.9}, "colour_CIELAB": {"L*": 62, "a*": -3, "b*": -5, "C*": 5}, "sunlight_absorbed_by_an_opaque_piece_percent": 67, "daylight_through_a_10_nm_film_percent": 49, "width_of_hyperbolic_range_eV": 0.0, "absorption_of_a_small_sphere_in_water_um2_per_um3": {"400 to 700 nm": 12, "700 to 1350 nm": 6.3}, "mean_interband_ε2_from_800_to_2500_nm": 5.5}, "structure": {"cell": {"a": 19.652, "b": 4.447, "c": 9.036, "beta": 104.66}, "sites": [["La", "4i", 0.1599, 0, 0.0966], ["La", "4i", 0.1722, 0, 0.569], ["La", "4i", 0.4941, 0, 0.7673], ["Ge", "4i", 0.3348, 0, 0.6696], ["P", "2a", 0, 0, 0], ["Te", "2c", 0, 0, 0.5], ["Te", "4i", 0.3335, 0, 0.1664]], "relaxed_in": "r²SCAN+rVV10", "starting_structure": "a calculated one from the Alexandria database"}, "ground_state": {"method": "r²SCAN+rVV10", "program": "dft", "energy_above_hull_meV_per_atom": 1, "magnetic_order": "none"}, "notes_on_the_results": {"notes": ["The free electrons' plasma energy is 2.62 eV (2.7 along b, 2.7 at 46° from c and 2.4 at 31° from a). The plasmon is given for light polarised in the direction in which the crystal conducts best. That polarisation's ε₁ first rises through zero at 0.68 eV, but with an ε₂ of 4.3 that is too damped to count as a plasmon. With such a loss a zero counts only if its width is under a fifth of its energy, and this one's width is 0.16 eV, which depends on the assumed damping. The lowest zero that is sharp, or has little loss, is the plasmon at 10.87 eV.", "Up to 8 eV, the mean ε₂ of the transitions between bands has local peaks of 9.1 at 1.4 eV, 9.0 at 2.9 eV and 10 at 4.3 eV. For light polarised in the direction in which the crystal conducts best, the ε₂ of the transitions between bands first reaches 1 at 0.59 eV. A clear window, in which it stays under 1 just above the plasmon, is looked for only where the plasmon lies under 5 eV.", "At 633 nm, depending on the polarisation, the reflectance runs from 25 to 32%, a contrast of 7 points.", "Between 0.5 and 5 eV, a small sphere of it in water absorbs with its most prominent peak at 0.63 eV, where its cross-section for each volume is 17 μm² per μm³ and ε is −4.4 + 3.4i for the polarisation that absorbs most. By 5 eV that cross-section has risen further, to 44. The sphere's plasmon needs ε₁ near −3.5 and a small ε₂.", "From 5.21 eV to 5.87 eV, ε₁ is negative for one polarisation and positive for another, and that is the widest of several such stretches. But to count as hyperbolic it has to be larger in size than ε₂ in both, and no such range is 0.05 eV wide. Within that stretch it comes nearest at 5.68 eV, where ε is −0.74 + 7.6i at 33° from c and 0.90 + 8.7i along b."]}, "run_times": {"this_property": ["r²SCAN+rVV10 single point with independent-particle optics (12 atoms, 160 k-points, 80-point k-mesh for the optics, 250 bands, k·p interpolation between the k-points): 1.7 min on 16 vCPUs (AMD EPYC)."]}}